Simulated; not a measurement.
{"formula": "Cs2TlBr5", "space_group": "Pnma", "property": "effective masses", "method": {"name": "r²SCAN+rVV10 without spin–orbit coupling or phonons, as the bare bands' conductivity masses, averaged over each edge's carriers at 300 K", "program": "The DFT code and BoltzTraP2 26.3.1", "known_error": "In our tests against HSE06 with spin–orbit coupling, r²SCAN's mean masses were 8% off for the electrons of 12 semiconductors and 13% off for the holes of nine, which were mostly too light."}, "notes": ["A carrier's mass is the harmonic mean over directions.", "The distance to the next band is the least at one k-point, among the states within 0.1 eV of the edge.", "Spin–orbit coupling on its heavy atoms can change the masses markedly.", "Values are capped at 50 mₑ. A heavier mass is only rough, and the interpolation's noise can make it far too light.", "The remaining notes are on the crystal's structure and ground state.", "The gap of a halide in r²SCAN+rVV10 is typically 25 to 35% too narrow, by our tests."], "structure": {"cell": {"a": 13.193, "b": 7.773, "c": 23.323}, "sites": [["Cs", "4c", 0.0346, 0.25, 0.2303], ["Cs", "4c", 0.2273, 0.25, 0.6877], ["Cs", "4c", 0.3799, 0.25, 0.4662], ["Cs", "4c", 0.3833, 0.25, 0.9015], ["Tl", "4c", 0.0565, 0.25, 0.8608], ["Tl", "4c", 0.3966, 0.25, 0.0889], ["Br", "4c", 0.0898, 0.25, 0.3848], ["Br", "4c", 0.1398, 0.25, 0.969], ["Br", "4c", 0.3047, 0.25, 0.1871], ["Br", "4c", 0.472, 0.25, 0.7555], ["Br", "8d", 0.0823, 0.5066, 0.1068], ["Br", "8d", 0.1348, 0.0347, 0.5356], ["Br", "8d", 0.1893, -0.0009, 0.8252]], "relaxed_in": "r²SCAN+rVV10", "starting_structure": "a measured one from the Crystallography Open Database"}, "values": {"electron_mass_mₑ": 0.53, "electron_masses_by_direction_mₑ": {"along b": 0.28, "along c": 0.85, "along a": 1.2}, "electron_density_of_states_mass_mₑ": 0.6, "effective_density_of_conduction_states_at_300_K_per_cm3": 1.2e+19, "conduction_bottom_at": "Γ", "distance_to_the_next_conduction_band_eV": 0.0, "hole_mass_mₑ": 1.7, "hole_masses_by_direction_mₑ": {"along b": 0.59, "along a": "over 50", "along c": "over 50"}, "hole_density_of_states_mass_mₑ": 4.9, "effective_density_of_valence_states_at_300_K_per_cm3": 2.8e+20, "valence_top_at": "Γ", "distance_to_the_next_valence_band_eV": 0.0}, "ground_state": {"method": "r²SCAN+rVV10", "program": "dft", "energy_above_hull_meV_per_atom": 5, "magnetic_order": "none"}, "notes_on_the_results": {"notes": ["Holes, whose edge lies at Γ: 0.59 mₑ along b, 75 along a and 190 along c, with a harmonic mean of 1.75. Their density-of-states mass, with all bands and valleys, is 4.95 mₑ. Two bands meet at the edge, to within 5 meV."]}, "run_times": {"this_property": ["r²SCAN+rVV10 single point with band energies, 7 runs (64 atoms, 6 k-points): from 13 s (bands at 1 k-point) to 18 min (bands at 320 k-points) on 16 vCPUs (Intel Xeon), summing to 49 min.", "BoltzTraP2, band interpolation and Boltzmann transport (64 atoms, 28 bands, 321 irreducible k-points): 6 s on 4 vCPUs (Intel Xeon).", "Together these used 13 vCPU-hours."]}}